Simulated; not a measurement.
{"formula": "Cu2Al2Te3S", "space_group": "C2", "property": "point defect", "of": {"defect": "Cu on Al's site"}, "method": {"name": "r²SCAN+rVV10 supercell at one k-point, searched from several starting structures in PBEsol, corrected for its size, and set against HSE06's band edges", "program": "VASP 6.6.1, with our DFT code for the band edges and the permittivity, and pydefect 0.10.1 for the correction", "known_error": "This sort of defect wasn't checked systematically, but donors' levels deeper than 0.1 eV were 0.4 eV from measured ones on average, and anion vacancies' 0.6 eV; formation energies were 0.5 eV off for Schottky and Frenkel pairs, nearly all in halides, and a like calculation of neutral oxygen vacancies was 0.8 eV off."}, "notes": ["Charges from +4 to −4 were calculated, in a supercell of 48 atoms whose images lie 10.9 Å apart. There, at one mean-value k-point, away from Γ, VASP relaxed 28 defect structures with PBEsol, and then, with r²SCAN+rVV10, the best at each charge that the defect held. A relaxation stops, often at its first step in the second functional, once it is predicted to gain under 4 meV more in the first or 8 meV in the second, and that gain is counted. One that runs out of steps may have up to 50 meV left. The size correction (after Kumagai and Oba) uses a static permittivity of 9.6 to 10.1 by axis.", "The remaining notes are on the crystal's structure and ground state.", "r²SCAN+rVV10 puts Cu's and Ag's filled d levels too high, so such a compound's gap is typically 0.6 to 1.1 eV too narrow, and can close."], "caution": "Some of these results are doubtful; see the notes after them.", "structure": {"cell": {"a": 12.879, "b": 5.823, "c": 5.836, "beta": 116.21}, "sites": [["Cu", "4c", 0.1137, 0, 0.8369], ["Al", "4c", 0.1178, 0.4522, 0.387], ["Te", "2a", 0, 0.7277, 0], ["Te", "4c", 0.2496, 0.7212, 0.7611], ["S", "2b", 0, 0.229, 0.5]], "relaxed_in": "r²SCAN+rVV10", "starting_structure": "a calculated one from the Open Quantum Materials Database"}, "values": {"host_band_gap_eV": 2.06, "stable_charges": [0, -1, -2], "further_charges_may_be_stable": true, "transition_levels": [{"charges": "0/-1", "above_valence_band_eV": null, "below_conduction_band_eV": null}, {"charges": "-1/-2", "above_valence_band_eV": 1.16, "below_conduction_band_eV": 0.9}], "formation_energy_with_fermi_level_at_valence_band_top_eV": {"0": null, "-1": 1.27, "-2": 2.42}, "formation_energy_with_fermi_level_in_mid_gap_eV": 0.24, "growth_for_these_energies": {"favours_the_defect": "most", "chemical_potentials_from_elements_at_0_K_eV": {"Cu": 0.0, "Al": -1.2}, "in_equilibrium_with": ["the phases into which the crystal would decompose, in its place", "elemental Cu", "solid Cu₇Te₄ from OQMD", "solid CuAlTe₂ from the Materials Project"]}, "unpaired_electrons": {"0": 2, "-1": 1, "-2": 0}}, "ground_state": {"method": "r²SCAN+rVV10", "program": "our DFT code", "energy_above_hull_meV_per_atom": 33, "magnetic_order": "none"}, "notes_on_the_results": {"notes": ["Aligned by the mean electrostatic potential, HSE06's valence-band top lies 0.55 eV below r²SCAN+rVV10's, and its conduction-band bottom 0.09 eV above r²SCAN+rVV10's, whose gap is 1.42 eV with the supercell's settings. These values leave out spin–orbit coupling, which narrows the ground state's gap by 0.07 eV. Unless it is said below, a deep level stays put while those edges move, so its depth changes by that edge's shift.", "At a charge of 0 the hole has a wide orbital made of the band's own states, so that hole's energy is counted from the valence-band top, and moves with it from r²SCAN to HSE06. It isn't clear whether one of its orbitals shifts with a band edge from r²SCAN to HSE06, which leaves its donor level and its acceptor level unsettled.", "At a charge of −2, it has 1 S at 2.27 Å and 3 Te at 2.57 to 2.60 Å, where Al had 1 S at 2.30 Å and 3 Te at 2.60 to 2.64 Å. At a charge of −1, with one unpaired electron and 40% of the atoms' spin on one Cu and two Te, it has 1 S at 2.28 Å and 3 Te at 2.56 to 2.59 Å, where Al had 1 S at 2.30 Å and 3 Te at 2.60 to 2.64 Å. At a charge of 0, with two unpaired electrons, it has 1 S at 2.28 Å and 3 Te at 2.58 Å, where Al had 1 S at 2.30 Å and 3 Te at 2.60 to 2.64 Å.", "These energies put the crystal 33 meV per atom above its competing phases of other formulas, so it is taken as level with them, which narrows the chemical potentials' range or fixes them.", "The following capture's numbers are only for information, and aren't settled, since its level may in truth be shallow. At a charge of −2 the defect can capture a hole from the valence-band top, which frees 1.16 eV. The atoms then move, by 1.5 amu^½ Å in mass-weighted distance, and give 0.07 eV to phonons, so the emission peaks at 1.09 eV. Of that relaxation, 0.03 eV is the correction for the cell's size, mostly for the ions' polarisation beyond it. The motion and its forces are only those within the cell. They relax too little within the cell for the phonons' energy to be told from noise, but by a classical estimate the band is 0.14 eV wide at half its height at 300 K. As it came, that energy is 29 meV, for a Huang–Rhys factor of 2.5, which is only for information. The two states' parabolas cross 4.2 eV up, which is the classical barrier to capture without light. Any error in HSE06's gap passes into these energies.", "At a charge of +4, +2 and 0 at least one starting structure didn't settle, or rearranged the whole cell, and is left out. Where Cu has a partly filled d or f shell, its levels are less sure, since r²SCAN misplaces such a shell.", "These numbers aren't settled, and are only for information. With the Fermi level at the valence-band top, the formation energy came out at 1.85 eV at a charge of +1 and 1.11 eV at 0. Counted from the valence-band top, the runs put the level (0/−1) at 0.15 eV.", "With the Fermi level at the valence-band top, the formation energy is 4.17 eV at a charge of +4, 3.12 eV at +3 and 2.33 eV at +2. By these runs those charges are never stable, and in a larger cell the defect may not keep them.", "With the Fermi level less than 0.85 eV below the conduction-band bottom its energy is below zero, so it would form until it had pushed the Fermi level back.", "The depth of the level (−1/−2) is nearly all the valence-band top's move to HSE06's and the size correction, so it may in truth be shallow. Each charge's spin was chosen at a k-point that splits degenerate levels, and in PBEsol unless another came close there, so a higher one may be the true one. Only the nearest neighbours are listed, so longer bonds may be left out."]}, "run_times": {"this_property": ["Our DFT code, r²SCAN single point, 2 runs (8 atoms): 8 s (48 k-points) and 55 s (200 k-points) on 4 vCPUs.", "Our DFT code, r²SCAN single point with band energies, 3 runs (8 atoms): from 7 s (48 k-points, bands at 20 k-points) to 31 s (48 k-points, bands at 106 k-points) on 4 vCPUs, summing to 51 s.", "Our DFT code, HSE06 single point with band energies (8 atoms, 75 k-points, bands at 3 k-points): 91 s on 16 vCPUs (AMD EPYC).", "Our DFT code, r²SCAN DFPT Γ-point phonons, permittivity and Born charges with their ground state (8 atoms, 128 k-points, further k-points of its own for the field's response): 1.9 min on 16 vCPUs (AMD EPYC).", "pydefect, finite-size charge corrections, 37 runs: 2 to 3 s each on 4 vCPUs, summing to 98 s.", "Its runs, timed or not, include those on the perfect crystal, and any on an element, but not those behind its hull of competing phases."]}}